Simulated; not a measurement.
{"step": "Al(CH3CH(CH2)CH3)(dmap)* → Al(dmap)* + CH3CH(CH2)CH3*", "abbreviations": {"CH3CH(CH2)CH3": "isobutyl, C4H9", "dmap": "1-dimethylamino-2-propoxide, C5H12NO"}, "face": "NiAl(100)", "about": "Part of a network of reactions for the thermal atomic layer deposition of NiAl on itself. The slab was cut from the crystal at rev-vdW-DF2's lattice (a = 2.881 Å), and is 8.6 Å thick, with its lowest 57% of atoms held and Al outermost. In rev-vdW-DF2 its surface energy is 26% above that of the lowest face that was tried, (110), at chemical potentials midway between those of the film's equilibria with its two neighbouring solids. In rev-vdW-DF2's tests of this slab with Cl, CO and an adatom, a finer k-mesh than the energies' moved an energy of adsorption by up to 0.02 eV (1.4%), a wider cell (where the site was the same) by 0.007 eV (0.4%), and more held layers by 0.03 eV (1.9%), where the percentages are of those energies' mean size.", "method": "Plane-wave PAW DFT in our DFT code. rev-vdW-DF2 made the structures and vibrations, from starts that learned potentials proposed, and r²SCAN+rVV10, optB88-vdW and RPBE are single points on those structures. optB88-vdW is close kin to rev-vdW-DF2, so their agreement shows little, and RPBE has no dispersion, so it binds large fragments too weakly. A star marks what is adsorbed. Each fragment is alone in its cell on a clean face, where a film that grows is crowded and rough. Energies are electronic, with no zero-point energy unless they say so. The slab is Al72Ni54, with its lowest 72 atoms held, in a cell of 1.49 nm² by 27.5 Å, with a dipole correction. Its k-mesh is 2×2 shifted for structures and 3×3 shifted for energies, which are extrapolated from a Gaussian smearing of 0.2 eV. Each energy had a search for lower electronic states. rev-vdW-DF2's also tested for a magnet, and the other methods have spin only where it found one. Wavenumbers are with the slab held still, so by the reduced mass the stretch of a bond to one of its atoms is too low, by up to about half where that atom is much the lighter. Reactants and products are each at their lowest found, and apart, from runs that aren't among those timed here. Atoms count as bonded within 1.22 times the sum of their covalent radii plus 0.1 Å, and hollows of different stacking aren't told apart.", "search": "The learned potential PET-MAD began 18 scans and 40 guesses with the bonds half made, and refined the lowest, which it also tried at 24 other places. Another learned potential climbed from 32 copies of the lowest tops. DFT tried 2 of the lowest paths, and a lower one may exist. Moves between sites and conformers are taken to be faster than the step. One calculator jumped between all these structures, which is the likely cause of any warning on its trajectory's energy.", "known_errors": ["Against 15 barriers of small molecules on Ru, Rh, Ir and NiAl, derived from measurements (three are those of functionals that match molecular beams, one of them RPBE), the mean absolute error was 0.41 eV (46% of the mean size) in rev-vdW-DF2, 0.50 (55%) in r²SCAN+rVV10, 0.35 (39%) in optB88-vdW and 0.16 (18%) in RPBE. On average rev-vdW-DF2 put the 7 from the gas 0.56 eV (77%) too low, the 5 splittings on the surface 0.29 eV (31%) too low and the 3 recombinations 0.28 eV (22%) too high. In rev-vdW-DF2, 29 differences between them of over 0.2 eV (0.87 on average) were 58% off, and 86% had the right sign. So rev-vdW-DF2 missed our pass mark (0.2 eV and 25%, with differences under 50% off and 85% right in sign). RPBE met it. Trends between faces are barely tested. No measured case had a halogen, a precursor or a large ligand, or was on Mo or a silicide.", "In all 26 whole reactions that were checked against tabulated enthalpies (of metal halides, carbonyls and RuO₄), all four methods put the way from the gaseous precursor to the film too far uphill, by a mean 1.6 to 1.9 eV a molecule (47% to 57% of the mean size). Their spread doesn't show this error, and how it's shared among the steps is unknown.", "A random 162 steps were searched again on PET-MAD alone, about three times as hard and from another seed. In rev-vdW-DF2 its top was over 0.1 eV lower (about 14% of a typical barrier) in 24, and that much higher in 11. Only 10 of the lower ones were converged saddles that lead to the products, and those were at most 0.5 eV lower.", "As a test of the program alone, VASP made r²SCAN+rVV10 single points on the same structures for 1099 steps of smaller fragments without spin. Its barriers differed from our DFT code's by a mean 0.004 eV (0.6% of their mean size), and by at most 0.03."], "outcome": "The top is a saddle that was converged on DFT's forces, with a negative curvature along its mode. DFT relaxations from its two sides gave the structures before and after it. Those could stop at 0.05 eV/Å, so either may be a shelf and no true minimum.", "top_above_the_reactants_eV": {"rev-vdW-DF2": 0.56, "r²SCAN+rVV10": 0.55, "optB88-vdW": 0.6, "RPBE": 0.7, "range": "0.15 eV, 25% of their mean size (0.05 eV without RPBE)"}, "reaction_energy_eV": {"rev-vdW-DF2": -0.26, "r²SCAN+rVV10": -0.29, "optB88-vdW": -0.21, "RPBE": -0.39, "range": "0.18 eV, 63% of their mean size (0.08 eV without RPBE)", "signs": "agree"}, "rates": {"about": "By transition-state theory, at kT/h over the highest in free energy of the top and the two sides, with no tunnelling, diffusion or count of equivalent paths. Where two fragments meet, a constant is per site, and is to be multiplied by both coverages. The adsorbate's atoms vibrate harmonically on a rigid slab, with imaginary modes and those under 50 cm⁻¹ raised to that, which understates the entropy of what is loosely bound.", "°C": [200, 300, 400], "forward": {"rev-vdW-DF2_zero_point_change_to_the_top_eV": -0.04, "rev-vdW-DF2_prefactor_over_the_top_at_300_°C_per_s": "1.5e+12", "log10_rate_constant_per_s": {"rev-vdW-DF2": [6.6, 7.6, 8.3], "r²SCAN+rVV10": [6.7, 7.6, 8.3], "optB88-vdW": [6.1, 7.2, 7.9], "RPBE": [5.1, 6.4, 7.2], "range": [1.6, 1.2, 1.1], "range_without_RPBE": [0.6, 0.4, 0.4]}}, "backward": {"rev-vdW-DF2_zero_point_change_to_the_top_eV": 0.0, "rev-vdW-DF2_prefactor_over_the_top_at_300_°C_per_s": "5.6e+11", "log10_rate_constant_per_s": {"rev-vdW-DF2": [3.1, 4.6, 5.7], "r²SCAN+rVV10": [2.8, 4.4, 5.5], "optB88-vdW": [3.0, 4.6, 5.6], "RPBE": [0.2, 2.2, 3.6], "range": [2.9, 2.4, 2.1], "range_without_RPBE": [0.3, 0.2, 0.2]}}}, "in_rev-vdW-DF2": {"apart": {"Al(CH3CH(CH2)CH3)(dmap)*": "Al to 4 Al; O to 1 Al; N to 1 Al", "Al(dmap)*": "Al to 4 Al; O to 1 Al", "CH3CH(CH2)CH3*": "C to 1 Al"}, "along_the_path": {"before": {"eV_against_the_top_on_the_structures_mesh": -0.28, "parting_Al1–C2_Å": 2.02, "bonded": "Al to 2 Al; O to 1 Al"}, "top": {"eV_against_the_top_on_the_structures_mesh": 0.0, "parting_Al1–C2_Å": 2.14, "bonded": "Al to 4 Al; C to 1 Al; O to 1 Al"}, "after": {"eV_against_the_top_on_the_structures_mesh": -0.3, "parting_Al1–C2_Å": 3.32, "bonded": "Al to 3 Al; C to 1 Al; O to 1 Al"}}, "at_the_top": {"bonds_to_the_slab_Å": {"Al1–Al(s)": [2.57, 2.78, 2.95, 3.0], "C2–Al(s)": [2.49], "O21–Al(s)": [1.89]}, "own_bonds_Å": {"Al1–C2": 2.14, "C2–C5": 1.54, "C5–C7": 1.53, "C5–C11": 1.53, "C15–C19": 1.52, "Al1–O21": 1.91, "C19–O21": 1.45, "C19–C22": 1.53, "Al1–N25": 2.13, "C22–N25": 1.49, "N25–C26": 1.49, "N25–C30": 1.48}, "bader_charge_e": -0.77, "bader_charges_e": {"Al1": 1.16, "C2": -0.76, "C5": 0.08, "C7": 0.01, "C11": 0.02, "C15": 0.01, "C19": 0.46, "O21": -1.44, "C22": 0.29, "N25": -1.11, "C26": 0.26, "C30": 0.3}, "work_function_eV": {"clean": 4.24, "with_it": 2.81}, "largest_move_of_a_slab_atom_Å": 0.18, "wavenumbers_cm-1": "19 55 58 61 76 79 118 125 142 150 159 173 204 211 232 240 249 254 269 281 298 317 345 366 387 395 423 473 494 497 504 527 600 800 818 837 883 906 918 930 939 962 985 1002 1041 1053 1067 1080 1113 1145 1152 1163 1169 1169 1227 1241 1259 1267 1297 1320 1342 1348 1350 1360 1364 1390 1415 1418 1423 1424 1428 1430 1435 1439 1445 1446 1456 1458 2666 2812 2843 2859 2905 2911 2915 2916 2925 2927 2972 2975 2979 2988 2990 2991 2993 3006 3011 3022 3053", "structure_Å": "Al1 0.00 0.00 1.91; C2 2.05 0.18 2.50; H3 2.64 1.07 2.16; H4 1.61 0.62 3.42; C5 3.03 -0.92 2.92; H6 3.53 -1.30 1.99; C7 2.38 -2.15 3.56; H8 2.03 -1.92 4.59; H9 3.10 -2.97 3.64; H10 1.52 -2.50 2.97; C11 4.16 -0.37 3.79; H12 3.75 0.04 4.74; H13 4.69 0.44 3.28; H14 4.89 -1.16 4.04; C15 -0.30 3.87 3.36; H16 -0.82 4.29 4.23; H17 0.77 3.76 3.60; H18 -0.40 4.59 2.53; C19 -0.91 2.53 2.99; H20 -1.95 2.68 2.65; O21 -0.18 1.90 1.90; C22 -0.84 1.57 4.17; H23 0.16 1.62 4.62; H24 -1.58 1.87 4.95; N25 -1.08 0.17 3.74; C26 -2.53 -0.06 3.49; H27 -3.09 0.07 4.44; H28 -2.68 -1.07 3.10; H29 -2.91 0.65 2.74; C30 -0.64 -0.78 4.79; H31 -1.26 -0.66 5.70; H32 -0.75 -1.80 4.41; H33 0.41 -0.60 5.04; Al(s) -0.11 2.36 0.07; Al(s) -2.18 0.22 -0.06; Al(s) -0.19 -1.82 0.12; Al(s) 2.00 0.26 0.01"}}, "notes": ["Whatever has over nine atoms other than H is in a wider cell than the rest. Each energy is taken against its own cell's clean slab."], "doubts": ["Some of these results are doubtful; see the notes after them."], "notes_on_the_results": {"doubts": ["On a rigid slab the saddle has no imaginary mode, so its lowest one is left out of the rates."]}, "run_times": ["a search for a fragment's poses with the learned potential PET-MAD (159 atoms): 1,418 s on 16 vCPUs (AMD EPYC).", "a search for a step's saddles with the learned potential PET-MAD (159 atoms): 2,593 s on 16 vCPUs (AMD EPYC).", "rev-vdW-DF2 search for a saddle and its ends in our DFT code, with the learned potential PET-MAD choosing the steps (159 atoms): 3,325 s on 16 vCPUs (Intel Xeon).", "rev-vdW-DF2 relaxation of a slab in our DFT code (126 atoms): 69 s on 16 vCPUs (Intel Xeon).", "rev-vdW-DF2 single point on a slab in our DFT code, with a search for lower electronic states, 3 runs (126 to 159 atoms): 41 to 1,022 s each on 16 vCPUs (AMD EPYC, Intel Xeon).", "r²SCAN+rVV10 single point on a slab in our DFT code, with a search for lower electronic states, 2 runs (126 to 159 atoms): 311 to 517 s each on 16 vCPUs (Intel Xeon).", "optB88-vdW single point on a slab in our DFT code, with a search for lower electronic states, 2 runs (126 to 159 atoms): 167 to 259 s each on 16 vCPUs (Intel Xeon).", "RPBE single point on a slab in our DFT code, with a search for lower electronic states, 2 runs (126 to 159 atoms): 79 to 196 s each on 16 vCPUs (AMD EPYC, Intel Xeon).", "searches for saddles and their ends with a learned potential, and not DFT (159 atoms): 35 s on one shared H100.", "rev-vdW-DF2 force constants of an adsorbate by finite differences in our DFT code, 6 runs (159 atoms): 739 to 1,962 s each on 16 vCPUs (AMD EPYC, Intel Xeon)."]}